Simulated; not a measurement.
{"formula": "Mg8NiRh2", "space_group": "C2/m", "property": "orbital make-up of the electronic states", "method": {"name": "r²SCAN, with Löwdin's projections of the states", "program": "our DFT code", "known_error": "In our tests on 61 crystals, our DFT code and VASP agreed within 0.05 eV on a centre and 1 point on a share nine times in ten, but another choice of orbitals often changes a share by 10 to 60% of itself, and typically moves a centre by 0.1 eV, or by 0.3 for an early metal's d and 0.7 for a metal's p."}, "notes": ["Our DFT code projects the states on free atoms' orbitals, made orthogonal by Löwdin's method, and our own script averages over energy, so counts and shares are approximate.", "A shell's centre is the mean energy of the middle 80% of its filled states, over all its element's atoms, and its marks are the means around their 10% and 90% points. Its count includes its share of the bonds, so a formally empty shell has one too.", "Energies are from the Fermi level, and states are counted down to −12 eV. A shell may have gaps between its marks, so its centre is a mean and needn't be a level. Weight in a distant band can pull a mark far out, and the centre too.", "Densities of states are of both spins, and are converged to about 5%, except beside narrow peaks and in dips. Those at the Fermi level are averaged over about 0.1 eV, so beside a steep edge they take in its tail."], "caution": "Some of these results are doubtful; see the notes after them.", "values": {"filled_shells": {"Ni 3d": {"electrons_per_atom": 9.1, "centre_eV": -1.37, "lower_mark_eV": -2.0, "upper_mark_eV": -0.9}, "Rh 4d": {"electrons_per_atom": 9.0, "centre_eV": -2.13, "lower_mark_eV": -3.2, "upper_mark_eV": -1.2}}, "states_at_the_fermi_level_per_eV_per_atom": 0.35, "mean_states_per_eV_per_atom_in_ranges_from_the_fermi_level": {"−1.5 to 0 eV": 0.84, "−0.3 to 0 eV": 0.38, "0 to 0.3 eV": 0.33, "0 to 1.5 eV": 0.31}, "shares_at_the_fermi_level_percent": {"Rh 4d": 17, "Ni 3d": 13, "the rest": 70}, "states_at_the_fermi_level_per_eV_per_atom_of_its_element": {"Ni 3d": 0.51, "Rh 4d": 0.33}}, "structure": {"cell": {"a": 13.739, "b": 4.513, "c": 6.939, "beta": 118.09}, "sites": [["Mg", "4i", 0.1163, 0, 0.4436], ["Mg", "4i", 0.1732, 0, 0.9176], ["Mg", "4i", 0.3506, 0, 0.7941], ["Mg", "4i", 0.4629, 0, 0.2753], ["Ni", "2a", 0, 0, 0], ["Rh", "4i", 0.2881, 0, 0.3521]], "relaxed_in": "r²SCAN", "starting_structure": "a calculated one from the Alexandria database"}, "ground_state": {"method": "r²SCAN", "program": "our DFT code", "energy_above_hull_meV_per_atom": 53, "magnetic_order": "none"}, "notes_on_the_results": {"notes": ["Within 1.5 eV of the Fermi level the density of states, per eV and atom and averaged over about 0.1 eV, is highest (2.11) at −1.40 eV. It stays above half of that from −2.08 to −1.07 eV, which reaches beyond those 1.5 eV. Within 1.5 eV of the Fermi level it is lowest (0.24) at +1.45 eV.", "The rest of the states lies in shells that aren't named, such as most elements' outer s, or in no orbital, as between the atoms. At the Fermi level it is so large that the named shells are a poor description. Most metals' empty p shells aren't projected on, so their neighbours' counts and shares take in part of that weight.", "The remaining notes are on the crystal's structure and ground state.", "The crystal's relaxation moved far from the starting structure."]}, "run_times": {"this_property": ["Our DFT code, r²SCAN single point with density of states (11 atoms, 486 k-points, 2,816-point k-mesh for the density of states): 58 s on 16 vCPUs (AMD EPYC)."]}}